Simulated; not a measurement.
{"material": "amorphous SiO₂/largely crystalline HfO₂ with an oxide layer of 75% Y and 25% B", "family": "dipole layers between amorphous silica and largely crystalline hafnia", "design": {"dopant": "Y", "codopant": "B", "share": 25}, "added_cations_1e14_per_cm2": {"B": 1.81, "Y": 5.44}, "method": "Learned potentials made this structure. NEP89 quenched the two films, and PET-MAD relaxed them, and then, with every mass set to 25 u, melted the middle of the stack at 5000 K, held it at 3200 K for 4.5 ps, cooled it to 1400 K in 9 ps and then to 100 K, and relaxed it. r²SCAN at 500 eV (PAW, Γ point, dipole correction) then relaxed it for up to 12 steps, towards 0.12 eV/Å. Atoms tagged 0 stayed where the potentials put them, and those tagged 2 moved as one body. The undoped stacks' and crystalline oxides' values were calculated beforehand in the DFT code, with the same PAW files. A threshold shift is the vacuum step of a blank, which is the same stack with a layer of HfO₂, less this stack's.", "check_against_measurements": "This method missed its check: for six elements, differences between mean shifts were 0.32 V off, where 0.25 was allowed and predicting no change gives 0.44. That supports a large change's direction, and not its size. The other quantities are unchecked. No measured shift was compared for B. Measured with Y alone, in other stacks: −0.14 V for 0.1 nm of its oxide, and −0.22 V for 0.7 nm (Zheng et al., IEEE Transactions on Electron Devices, 2022).", "limits": "There is no silicon channel, gate metal or fixed charge, and the layer was put at the interface by hand. The potentials have no explicit long-range electrostatics. PET-MAD's energies favour large dipoles more than r²SCAN's do, so it probably exaggerates differences between layers. The slab's free faces can set its gap. The melt's height is fixed by an assumed volume for each oxide, which the added thickness mostly repeats.", "note": "This is one small glass. Its step scatters from glass to glass by 0.6 to 1.2 V, depending on the layer, so only the mean of many is a prediction. A state's shares are as the DFT code divides it among the atoms, and another division would give other shares.", "zero_of_the_shifts": "The blank only adds HfO₂ to HfO₂, which should shift nothing, yet its vacuum step lies 0.26 ± 0.05 V from that of the stack with no layer, for an unknown cause. So the zero of these shifts is unsure by about that much, and those from the blank were mostly more negative than the measured ones.", "threshold_shift_of_all_cells_V": {"mean": -0.289, "standard_error": 0.069, "cells": 127, "mean_from_the_stack_with_no_layer": -0.021}, "r2SCAN": {"vacuum_step_hafnia_less_silica_eV": -2.167, "slab_gap_eV": 4.044, "highest_filled_state_shares": {"O": 0.95, "Si": 0.03, "Hf": 0.0, "Y": 0.02, "B": 0.0}, "lowest_empty_state_shares": {"O": 0.4, "Si": 0.0, "Hf": 0.6, "Y": 0.0, "B": 0.0}, "threshold_shift_V": 0.465, "largest_force_left_eV_per_angstrom": 0.082, "dopants": {"B": {"effective_coordination_number": 2.96, "oxygen_bond_angstrom": 1.384, "share_of_its_oxygens_on_Si": 0.17, "share_of_its_oxygens_on_Hf": 0.33}, "Y": {"effective_coordination_number": 5.47, "oxygen_bond_angstrom": 2.289, "share_of_its_oxygens_on_Si": 0.5, "share_of_its_oxygens_on_Hf": 0.54}}, "Si_O_Si_bridges": 40, "oxygens_on_one_Si": 16, "O_O_bonds": 0}, "structure_from_the_learned_potentials": {"cell_angstrom": [10.5, 10.5, 29.0], "elements": "O O O O O Si Si Si Si O Si Si O O O O O O O O Si Si O O Si Si O O O O Si O O Si Si O O Si O O Si Si Si Si O Si O O O O O O Si Si O O O Si O O O O O Si O O O O O Si O O Hf O Hf Hf Hf Hf O O O O O O O O O O O Hf O O O O O O O O O O O O O O Hf Hf Hf O O O O O Hf Hf Hf O O O O O Hf Hf Hf Hf Hf Hf O Hf O Hf Hf O O O O O Hf Hf O O Hf O O O Y O Y O B Y O O O O O O O Y Y O Y B O O", "tags": "01101001111001001110010101100011110000111111101110000111000000000011100122111121112121122122212112121221121221212121121212212222112211112122211211111111111111111111", "positions_angstrom": [[1.5, 6.109, 8.644], [3.088, 3.869, 11.475], [4.53, 10.109, 13.68], [9.453, 1.032, 5.317], [10.266, 7.86, 13.11], [4.208, 8.184, 6.322], [9.647, 2.476, 6.112], [10.49, 8.735, 14.477], [9.316, 7.739, 11.762], [4.035, 9.354, 10.783], [8.222, 4.618, 9.477], [3.072, 6.487, 8.51], [7.533, 4.379, 8.013], [1.12, 4.344, 14.2], [8.498, 3.562, 5.698], [2.8, 2.696, 7.636], [2.268, 1.677, 9.908], [3.118, 7.51, 12.339], [5.697, 7.34, 11.545], [9.347, 2.106, 7.675], [7.524, 4.675, 6.427], [9.533, 2.891, 11.856], [7.769, 8.031, 7.756], [6.056, 8.22, 14.939], [6.704, 9.218, 7.786], [10.48, 6.547, 8.958], [8.148, 6.679, 12.155], [3.265, 4.152, 5.552], [8.193, 6.123, 6.042], [9.105, 8.671, 5.516], [2.162, 2.522, 11.309], [0.592, 2.947, 11.409], [9.326, 0.559, 9.781], [6.477, 7.372, 16.228], [9.963, 10.041, 5.828], [0.976, 9.902, 5.309], [5.645, 8.907, 6.6], [2.952, 1.328, 8.501], [6.011, 4.778, 12.217], [6.85, 5.022, 18.341], [6.718, 6.059, 11.572], [4.188, 7.72, 11.141], [9.631, 0.066, 11.3], [5.234, 9.649, 14.996], [9.688, 5.162, 9.098], [2.338, 2.895, 6.079], [8.716, 9.228, 11.522], [3.707, 6.733, 9.96], [7.176, 5.691, 10.052], [3.351, 7.867, 7.675], [0.69, 3.065, 5.947], [9.98, 10.101, 7.45], [4.397, 5.188, 6.19], [5.122, 10.421, 10.01], [6.005, 9.269, 9.257], [3.244, 7.082, 17.776], [5.934, 4.643, 5.987], [2.359, 10.478, 5.924], [3.961, 5.355, 7.758], [3.424, 9.337, 5.502], [2.252, 0.192, 7.556], [2.692, 1.472, 5.329], [4.458, 0.77, 8.764], [8.807, 7.499, 6.649], [10.143, 7.243, 7.512], [4.354, 6.725, 5.575], [10.19, 7.327, 10.392], [8.549, 3.515, 10.682], [5.646, 1.005, 11.048], [9.003, 0.622, 8.232], [7.481, 0.161, 7.802], [5.268, 3.406, 16.327], [3.917, 4.957, 23.262], [5.067, 3.206, 23.687], [0.08, 10.248, 18.339], [5.769, 3.242, 18.266], [2.45, 8.159, 16.099], [0.118, 3.145, 17.571], [10.317, 3.215, 23.691], [1.386, 10.155, 20.026], [6.688, 6.924, 20.079], [6.312, 0.11, 15.779], [2.625, 3.213, 23.638], [4.211, 3.951, 14.324], [5.388, 4.957, 21.873], [6.211, 2.555, 14.283], [9.11, 6.809, 19.295], [5.387, 8.459, 21.871], [10.314, 10.214, 23.686], [2.614, 8.278, 19.5], [7.872, 10.213, 23.636], [7.914, 8.462, 21.679], [5.388, 1.46, 21.868], [6.957, 1.647, 17.865], [2.622, 10.21, 23.634], [9.397, 1.232, 17.521], [4.274, 4.657, 18.588], [2.666, 1.465, 21.679], [9.591, 4.939, 17.702], [2.665, 8.464, 21.674], [4.356, 1.868, 18.662], [5.064, 10.209, 23.684], [5.062, 6.707, 23.686], [7.977, 6.816, 16.129], [5.296, 6.491, 18.658], [1.253, 10.215, 22.161], [2.688, 1.291, 19.562], [7.916, 4.961, 21.681], [10.313, 6.712, 23.687], [6.713, 10.222, 19.846], [7.871, 6.716, 23.637], [1.753, 4.385, 17.665], [6.506, 3.209, 22.161], [8.149, 1.466, 19.516], [1.256, 3.216, 22.163], [3.765, 9.909, 19.225], [9.102, 8.84, 17.798], [7.917, 1.465, 21.68], [1.371, 8.767, 17.801], [7.874, 3.213, 23.638], [2.504, 5.069, 19.548], [3.915, 8.458, 23.259], [9.165, 8.462, 23.264], [7.961, 8.544, 19.532], [6.502, 6.709, 22.162], [9.168, 4.962, 23.265], [2.621, 6.714, 23.63], [3.92, 1.459, 23.262], [1.333, 6.649, 19.996], [8.406, 4.916, 19.536], [6.504, 10.21, 22.161], [0.137, 8.464, 21.874], [1.832, 3.202, 20.058], [9.258, 10.267, 19.859], [2.853, 6.545, 15.056], [6.855, 3.122, 20.053], [9.169, 1.464, 23.266], [9.576, 6.925, 17.199], [0.138, 1.468, 21.875], [2.666, 4.959, 21.677], [1.251, 6.713, 22.158], [0.249, 7.591, 15.698], [2.881, 1.587, 12.425], [0.137, 4.963, 21.872], [5.431, 10.425, 17.927], [9.06, 1.352, 12.177], [2.594, 9.915, 12.593], [9.424, 3.098, 19.386], [5.299, 3.286, 14.943], [8.257, 1.126, 15.482], [10.109, 3.001, 15.573], [5.383, 6.231, 16.533], [1.555, 9.296, 14.536], [9.437, 9.896, 14.864], [3.933, 6.763, 20.086], [9.484, 3.578, 13.346], [1.37, 1.426, 18.043], [5.097, 2.719, 12.3], [2.747, 5.376, 13.1], [0.647, 10.263, 11.674], [3.502, 4.945, 16.327], [10.461, 3.679, 14.356], [6.378, 8.194, 17.765], [4.077, 9.406, 16.205]]}, "structure_after_r2SCAN": {"cell_angstrom": [10.5, 10.5, 29.0], "elements": "O O O O O Si Si Si Si O Si Si O O O O O O O O Si Si O O Si Si O O O O Si O O Si Si O O Si O O Si Si Si Si O Si O O O O O O Si Si O O O Si O O O O O Si O O O O O Si O O Hf O Hf Hf Hf Hf O O O O O O O O O O O Hf O O O O O O O O O O O O O O Hf Hf Hf O O O O O Hf Hf Hf O O O O O Hf Hf Hf Hf Hf Hf O Hf O Hf Hf O O O O O Hf Hf O O Hf O O O Y O Y O B Y O O O O O O O Y Y O Y B O O", "tags": "01101001111001001110010101100011110000111111101110000111000000000011100122111121112121122122212112121221121221212121121212212222112211112122211211111111111111111111", "positions_angstrom": [[1.5, 6.109, 8.644], [2.976, 3.829, 11.288], [4.433, 9.947, 13.45], [9.453, 1.032, 5.317], [10.254, 7.808, 12.93], [4.208, 8.184, 6.322], [9.647, 2.476, 6.112], [10.376, 8.648, 14.318], [9.228, 7.748, 11.66], [3.968, 9.356, 10.692], [8.208, 4.655, 9.458], [3.072, 6.487, 8.51], [7.533, 4.379, 8.013], [1.16, 4.201, 14.187], [8.498, 3.562, 5.698], [2.8, 2.696, 7.636], [2.193, 1.579, 9.882], [3.035, 7.528, 12.25], [5.66, 7.396, 11.515], [9.347, 2.106, 7.675], [7.524, 4.675, 6.427], [9.445, 2.907, 11.813], [7.769, 8.031, 7.756], [5.894, 7.978, 14.665], [6.704, 9.218, 7.786], [10.472, 6.536, 8.932], [8.087, 6.691, 12.114], [3.265, 4.152, 5.552], [8.193, 6.123, 6.042], [9.105, 8.671, 5.516], [2.067, 2.469, 11.24], [0.492, 2.871, 11.33], [9.26, 0.609, 9.795], [6.256, 7.101, 15.957], [9.963, 10.041, 5.828], [0.976, 9.902, 5.309], [5.645, 8.907, 6.6], [2.952, 1.328, 8.501], [5.942, 4.807, 12.046], [6.554, 4.769, 18.026], [6.671, 6.111, 11.484], [4.151, 7.75, 11.1], [9.498, 0.095, 11.309], [5.117, 9.424, 14.745], [9.702, 5.141, 9.113], [2.338, 2.895, 6.079], [8.602, 9.24, 11.493], [3.712, 6.693, 9.962], [7.19, 5.789, 9.974], [3.351, 7.867, 7.675], [0.69, 3.065, 5.947], [9.98, 10.101, 7.45], [4.397, 5.188, 6.19], [5.111, 10.398, 9.989], [6.004, 9.25, 9.253], [3.01, 6.886, 17.51], [5.934, 4.643, 5.987], [2.359, 10.478, 5.924], [3.961, 5.355, 7.758], [3.424, 9.337, 5.502], [2.252, 0.192, 7.556], [2.692, 1.472, 5.329], [4.458, 0.77, 8.764], [8.807, 7.499, 6.649], [10.143, 7.243, 7.512], [4.354, 6.725, 5.575], [10.119, 7.361, 10.313], [8.454, 3.537, 10.662], [5.651, 0.966, 11.029], [9.003, 0.622, 8.232], [7.481, 0.161, 7.802], [4.893, 3.13, 16.061], [3.614, 4.711, 22.953], [4.764, 2.96, 23.377], [-0.212, 10.022, 18.034], [5.458, 3.006, 17.977], [2.288, 7.998, 15.872], [-0.126, 2.926, 17.401], [10.013, 2.97, 23.381], [1.086, 9.919, 19.73], [6.418, 6.653, 19.776], [6.187, -0.123, 15.528], [2.321, 2.968, 23.328], [4.117, 3.889, 14.014], [5.084, 4.712, 21.564], [6.101, 2.482, 14.082], [8.837, 6.592, 19.012], [5.083, 8.213, 21.561], [10.01, 9.969, 23.376], [2.341, 8.051, 19.214], [7.568, 9.967, 23.327], [7.61, 8.217, 21.37], [5.084, 1.215, 21.558], [6.67, 1.441, 17.576], [2.319, 9.965, 23.324], [9.12, 1.052, 17.27], [3.971, 4.429, 18.28], [2.363, 1.22, 21.369], [9.316, 4.709, 17.469], [2.361, 8.219, 21.364], [4.07, 1.63, 18.4], [4.761, 9.964, 23.374], [4.758, 6.462, 23.376], [7.766, 6.554, 15.895], [5.009, 6.245, 18.352], [0.949, 9.97, 21.851], [2.4, 1.038, 19.262], [7.612, 4.716, 21.372], [10.009, 6.466, 23.377], [6.424, 9.983, 19.552], [7.567, 6.47, 23.327], [1.462, 4.216, 17.396], [6.202, 2.964, 21.852], [7.861, 1.246, 19.221], [0.952, 2.97, 21.853], [3.484, 9.682, 18.931], [8.846, 8.595, 17.508], [7.613, 1.219, 21.37], [1.132, 8.567, 17.531], [7.571, 2.967, 23.328], [2.225, 4.849, 19.251], [3.611, 8.213, 22.95], [8.862, 8.216, 22.955], [7.677, 8.303, 19.215], [6.198, 6.463, 21.852], [8.865, 4.716, 22.956], [2.317, 6.468, 23.32], [3.617, 1.213, 22.952], [1.045, 6.422, 19.686], [8.093, 4.706, 19.234], [6.2, 9.965, 21.851], [-0.167, 8.219, 21.565], [1.5, 2.963, 19.731], [8.966, 10.035, 19.554], [2.676, 6.418, 14.805], [6.533, 2.881, 19.762], [8.865, 1.219, 22.956], [9.375, 6.697, 16.935], [-0.165, 1.222, 21.565], [2.362, 4.714, 21.367], [0.947, 6.468, 21.848], [0.064, 7.438, 15.467], [2.807, 1.588, 12.377], [-0.167, 4.718, 21.563], [5.174, 10.211, 17.652], [8.922, 1.385, 12.207], [2.472, 9.914, 12.487], [9.118, 2.881, 19.168], [5.11, 3.159, 14.698], [8.038, 0.988, 15.177], [10.016, 2.845, 15.387], [5.122, 5.992, 16.234], [1.419, 9.241, 14.42], [9.291, 9.777, 14.686], [3.655, 6.514, 19.805], [9.487, 3.691, 13.24], [1.111, 1.176, 17.741], [5.045, 2.772, 12.084], [2.641, 5.376, 12.848], [0.506, 10.309, 11.691], [3.15, 4.688, 15.99], [10.447, 3.605, 14.268], [6.14, 7.94, 17.482], [3.944, 9.192, 15.943]]}, "run_times": ["melt and quench of 2 cells with the learned potential PET-MAD, 64 runs (164 atoms): 1,966 to 5,581 s each on 4 vCPUs (AMD EPYC, Intel Xeon).", "r²SCAN relaxation, 127 runs (164 atoms): 121 to 955 s each on 16 vCPUs (AMD EPYC, Intel Xeon).", "HSE06 single point, 4 runs (164 atoms): 541 to 671 s each on 16 vCPUs (AMD EPYC)."]}